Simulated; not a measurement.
{"material": "amorphous GeO₂", "defect": "interstitial Ag", "method": "These results are calculated by density functional theory, in the hybrid HSE06 unless a key names another functional. The film is modelled by 6 periodic cells, with no surface, which were chosen from 11 for a low energy and a wide gap. First the learned potential PET-MAD-S 1.6 quenched them from the melt at about 60 K/ps, with springs to keep hot anions from pairing. r²SCAN then aged each by keeping whichever of over 100 local disturbances lowered it, and r²SCAN+rVV10 relaxed it to zero stress. Plain r²SCAN then relaxed its atoms once more. Each site is a random hollow of a cell. The film only relaxes about the defect, and isn't melted or annealed with it, so an impurity that was there during growth may be bonded otherwise. The search can move the defect by a bond or more, and to another place at each charge. Our plane-wave PAW DFT code relaxed each charge at fixed volume and spin, first in r²SCAN (500 eV) from distorted starts and from the neighbouring charges' structures, and then in HSE06 (450 eV) from the best of those, at the k-point (¼, ¼, ¼), with Γ too for the band edges. Spin–orbit coupling and zero-point motion are left out. Charged cells have Kumagai and Oba's correction, and vertical levels that of Gake et al., both in our own code, with the film's dielectric constants from perturbation theory in r²SCAN, at Γ in one to three of its cells.", "known_error": "In our tests, mostly on vacancies, H and main-group guests in oxides and nitrides, a site's thermodynamic level in HSE06 moved by 0.05 eV in VASP at the same structures (root mean square), by 0.2 in a cell four times as large, and by 0.2 with 60% more starts, which moved a mean of six sites by 0.1. Most hardly moved, and a few by 1 eV or more. Those starts moved HSE06's vertical levels by 0.4 eV, and formation energies in both HSE06 and r²SCAN by 0.2, apart from two sites in Si₃N₄. Where we compared them, HSE06's gaps of such cells lay from about 1.5 eV under measured ones (SiO₂ and AlN) to about 1 over (Nb₂O₅), so whether a level near an edge is in a real film's gap isn't settled.", "check_against_measurements": "In HSE06, eleven vertical levels in amorphous oxides were 0.9 eV from measured absorption, photoemission and detrapping energies (root mean square), which misses our bar of 0.6, though an absorption also has the attraction that these leave out. The error in a change was 1.2 eV, against 2.1 for predicting none. HSE06's thermodynamic levels in two silicate glasses failed against redox potentials in melts: under 80% of pairs were in order, and changes were worse than predicting none. A melt compensates each charge and these cells don't, and the errors follow the defect's charge, by about 1 eV for each unit.", "definitions": "A level is the Fermi level at which two relaxed charges are equal in energy, whatever barrier lies between them. A vertical level keeps the atoms of its first charge, and has no attraction between electron and hole. Each method's edges are its own highest filled and lowest empty levels of the same cell with nothing added. They can be tail states, and they and the film's own traps can lie on the miscoordinated atoms that a fast quench leaves. U is the level at which a charge gains an electron less that at which it loses one. It is given only at sites where every carrier is on or beside the defect, and the spin on the Ag changes in both steps with no bond between anions made or broken, so its mean needn't be the difference of the mean levels. A carrier counts as spread if under about half of it lies in a sphere of 15 atoms' volume. So small a cell can't hold a shallow, hydrogen-like state. A state with no unpaired electron is spin-restricted. Each method has its own state of each charge, which is the lowest that it found, except that one with a spread carrier has to be 0.7 eV lower to count, and one with a carrier trapped elsewhere 0.5 eV. Charges that weren't tried can be lower, as the film itself can trap further carriers. A bond is any contact within 0.45 Å of the covalent radii's sum that no third atom bridges at over 80°. Formation energies have the Fermi level at the method's own valence edge, and exchange atoms with fcc Ag. They leave out what the glass itself gained, where undoing the defect shows a gain. If the Ag held all the change, its formal valence would be the charge.", "charges_tried": ["+2", "+1", "0", "−1"], "charges_left_out_as_too_large_for_the_cell": ["+3"], "sites": 6, "levels": [{"charges": "+2/+1", "above_valence_edge_in_hse06_ev": {"mean": 0.02, "standard_deviation": 0.21, "sites": 6}, "below_conduction_edge_in_hse06_ev": {"mean": 5.2, "standard_deviation": 0.29, "sites": 6}, "above_valence_edge_by_site_in_hse06_ev": [-0.33, 0.13, 0.27, 0.08, -0.09, 0.08], "above_valence_edge_in_r2scan_ev": {"mean": -0.47, "standard_deviation": 0.14, "sites": 6}, "notes_on_hse06": ["At 2 of the 6 sites it lies below the valence edge, so charge +2 is at best metastable."]}, {"charges": "+1/0", "above_valence_edge_in_hse06_ev": {"mean": 4.72, "standard_deviation": 0.18, "sites": 6}, "below_conduction_edge_in_hse06_ev": {"mean": 0.5, "standard_deviation": 0.18, "sites": 6}, "above_valence_edge_by_site_in_hse06_ev": [4.91, 4.55, 4.8, 4.46, 4.74, 4.88], "above_valence_edge_where_all_carriers_are_on_or_beside_the_defect_in_hse06_ev": {"mean": 4.72, "standard_deviation": 0.2, "sites": 5}, "above_valence_edge_in_r2scan_ev": {"mean": 3.66, "standard_deviation": 0.19, "sites": 6}, "notes_on_hse06": ["At 1 of the 6 sites the spin changes on the atoms beside the Ag, and hardly on the Ag itself.", "At 1 of the 6 sites a carrier lies mainly on the film's atoms beyond the defect's first neighbours at charge 0, in a trap that the film has anyway or that the defect made."]}, {"charges": "0/−1", "above_valence_edge_in_hse06_ev": {"mean": 3.89, "standard_deviation": 0.54, "sites": 6}, "below_conduction_edge_in_hse06_ev": {"mean": 1.33, "standard_deviation": 0.53, "sites": 6}, "above_valence_edge_by_site_in_hse06_ev": [3.76, 4.54, 4.42, 3.3, 4.06, 3.28], "above_valence_edge_where_all_carriers_are_on_or_beside_the_defect_in_hse06_ev": {"mean": 3.86, "standard_deviation": 0.6, "sites": 5}, "above_valence_edge_in_r2scan_ev": {"mean": 3.0, "standard_deviation": 0.47, "sites": 6}, "notes_on_hse06": ["At 1 of the 6 sites the spin changes on the atoms beside the Ag, and hardly on the Ag itself.", "At 1 of the 6 sites a carrier lies mainly on the film's atoms beyond the defect's first neighbours at charge 0, in a trap that the film has anyway or that the defect made."]}, {"charges": "+1/−1", "above_valence_edge_in_hse06_ev": {"mean": 4.31, "standard_deviation": 0.28, "sites": 6}, "below_conduction_edge_in_hse06_ev": {"mean": 0.92, "standard_deviation": 0.26, "sites": 6}, "above_valence_edge_by_site_in_hse06_ev": [4.34, 4.54, 4.61, 3.88, 4.4, 4.08], "above_valence_edge_in_r2scan_ev": {"mean": 3.33, "standard_deviation": 0.26, "sites": 6}}], "vertical_levels": [{"from_charge": "+2", "to_charge": "+1", "above_valence_edge_in_hse06_ev": {"mean": 1.5, "standard_deviation": 0.45, "sites": 6}, "below_conduction_edge_in_hse06_ev": {"mean": 3.73, "standard_deviation": 0.48, "sites": 6}, "above_valence_edge_by_site_in_hse06_ev": [0.92, 2.26, 1.69, 1.44, 1.41, 1.26]}, {"from_charge": "+1", "to_charge": "+2", "above_valence_edge_in_hse06_ev": {"mean": -1.0, "sites": 1}, "below_conduction_edge_in_hse06_ev": {"mean": 6.13, "sites": 1}, "above_valence_edge_by_site_in_hse06_ev": [null, null, null, -1.0, null, null], "notes_on_hse06": ["At 5 of the 6 sites there is no value, as a carrier lay away from the defect, the orbital nearest the gap wasn't the defect's, the changed state wasn't found on it, or a calculation failed. The mean leaves such sites out.", "At 1 of the 6 sites it lies within the valence band."]}, {"from_charge": "0", "to_charge": "+1", "above_valence_edge_in_hse06_ev": {"mean": 2.24, "standard_deviation": 1.03, "sites": 5}, "below_conduction_edge_in_hse06_ev": {"mean": 2.99, "standard_deviation": 0.94, "sites": 5}, "above_valence_edge_by_site_in_hse06_ev": [3.47, 2.76, 2.66, 1.31, null, 1.03], "notes_on_hse06": ["At 1 of the 6 sites there is no value, as a carrier lay away from the defect, the orbital nearest the gap wasn't the defect's, the changed state wasn't found on it, or a calculation failed. The mean leaves such sites out."]}, {"from_charge": "0", "to_charge": "−1", "above_valence_edge_in_hse06_ev": {"mean": 5.12, "standard_deviation": 0.62, "sites": 5}, "below_conduction_edge_in_hse06_ev": {"mean": 0.11, "standard_deviation": 0.54, "sites": 5}, "above_valence_edge_by_site_in_hse06_ev": [5.74, 5.51, 5.43, 4.59, null, 4.32], "notes_on_hse06": ["At 3 of the 6 sites it lies within the conduction band.", "At 1 of the 6 sites there is no value, as a carrier lay away from the defect, the orbital nearest the gap wasn't the defect's, the changed state wasn't found on it, or a calculation failed. The mean leaves such sites out."]}, {"from_charge": "−1", "to_charge": "0", "above_valence_edge_in_hse06_ev": {"mean": 2.43, "standard_deviation": 0.58, "sites": 6}, "below_conduction_edge_in_hse06_ev": {"mean": 2.8, "standard_deviation": 0.58, "sites": 6}, "above_valence_edge_by_site_in_hse06_ev": [2.15, 3.35, 2.92, 2.06, 1.81, 2.28]}], "u_by_charge_in_hse06_ev": {"+1": {"mean": 4.71, "standard_deviation": 0.4, "sites": 4}, "0": {"mean": -0.98, "standard_deviation": 0.68, "sites": 4}}, "states_in_hse06": [{"charge": "+2", "sites_by_where_its_carriers_lie": {"on or beside the defect": 6}, "sites_where_it_is_the_lowest_of_the_charges_tried_somewhere_in_the_gap": 4, "sites_by_unpaired_electrons": {"1": 6}, "sites_by_element_with_most_spin": {"Ag": 5, "O": 1}, "spin_on_the_added_Ag_where_the_state_has_unpaired_electrons": {"mean": 0.47, "standard_deviation": 0.16, "sites": 6}, "bonds_of_the_added_Ag": {"O": {"mean_number": 3.3, "mean_length_angstrom": 2.22}}, "formation_energy_in_r2scan_ev": {"mean": -1.37, "standard_deviation": 0.28, "sites": 6}}, {"charge": "+1", "sites_by_where_its_carriers_lie": {"on or beside the defect": 6}, "sites_where_it_is_the_lowest_of_the_charges_tried_somewhere_in_the_gap": 6, "sites_by_unpaired_electrons": {"0": 6}, "bonds_of_the_added_Ag": {"O": {"mean_number": 2.3, "mean_length_angstrom": 2.43}}, "formation_energy_in_r2scan_ev": {"mean": -1.83, "standard_deviation": 0.14, "sites": 6}}, {"charge": "0", "sites_by_where_its_carriers_lie": {"on or beside the defect": 5, "some trapped elsewhere in the film": 1}, "sites_where_it_is_the_lowest_of_the_charges_tried_somewhere_in_the_gap": 0, "sites_by_unpaired_electrons": {"1": 6}, "sites_by_element_with_most_spin": {"Ge": 4, "Ag": 2}, "the_guests_spin_and_bonds_are_of": "the 5 of these sites with no carrier elsewhere", "spin_on_the_added_Ag_where_the_state_has_unpaired_electrons": {"mean": 0.25, "standard_deviation": 0.08, "sites": 5}, "bonds_of_the_added_Ag": {"O": {"mean_number": 1.8, "mean_length_angstrom": 2.45}, "Ge": {"mean_number": 1.0, "mean_length_angstrom": 2.68}}, "formation_energy_in_r2scan_ev": {"mean": 1.83, "standard_deviation": 0.25, "sites": 6}}, {"charge": "−1", "sites_by_where_its_carriers_lie": {"on or beside the defect": 6}, "sites_where_it_is_the_lowest_of_the_charges_tried_somewhere_in_the_gap": 6, "sites_by_unpaired_electrons": {"0": 6}, "bonds_of_the_added_Ag": {"O": {"mean_number": 1.2, "mean_length_angstrom": 2.34}, "Ge": {"mean_number": 1.0, "mean_length_angstrom": 2.44}}, "formation_energy_in_r2scan_ev": {"mean": 4.83, "standard_deviation": 0.62, "sites": 6}}], "film": {"cells": 6, "atoms_in_a_cell": {"Ge": 36, "O": 72}, "atoms_of_all_its_cells_by_number_of_bonds_in_r2scan": {"Ge": {"4": 215, "5": 1}, "O": {"2": 431, "3": 1}}, "density_in_r2scan_rvv10_g_per_cm3": 3.62, "static_dielectric_constant_in_r2scan": 5.36, "electronic_dielectric_constant_in_r2scan": 2.6, "gap_in_hse06_ev": 5.22, "gap_in_r2scan_ev": 3.94, "cells_found_to_trap_one_hole_stably_with_nothing_added_in_hse06": "6 of 6", "level_of_that_hole_above_valence_edge_in_hse06_ev": {"mean": 0.5, "standard_deviation": 0.11, "sites": 6}, "cells_found_to_trap_one_electron_stably_with_nothing_added_in_hse06": "1 of 6"}, "run_times": ["a batch of r²SCAN relaxations in our DFT code, 132 runs (108 to 109 atoms): 17 to 2,690 s each on 16 vCPUs (AMD EPYC, Intel Xeon).", "a batch of r²SCAN single points in our DFT code, 6 runs (108 atoms): 11 to 20 s each on 16 vCPUs (AMD EPYC).", "a batch of HSE06 relaxations in our DFT code, 41 runs (108 to 109 atoms): 95 to 1,384 s each on 16 vCPUs (AMD EPYC).", "a batch of HSE06 single points in our DFT code, 12 runs (108 to 109 atoms): 38 to 7,544 s each on 16 vCPUs (AMD EPYC)."]}